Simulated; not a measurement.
{"formula": "Ti4Sn2N", "space_group": "Pbam", "property": "Bader charges", "method": {"name": "r²SCAN, with Bader's analysis of the density", "program": "our DFT code", "known_error": "In our tests on over 100 crystals, our DFT code's and VASP's mean charges of an element differed by 0.01 e in the median, and by about 0.3 e at most, in perchlorates, where our DFT code's match a calculation with all the electrons."}, "notes": ["Sites are numbered by element in the order of the structure's list, and are given only where an element's atoms differ by 0.05 e or more.", "A Bader charge is not an oxidation state: in a salt it's usually smaller, and in an alloy it also counts how the atoms share the space.", "Our own script averages the atoms' charges, and gives any maximum of the density on a bond between two like atoms of a non-metal or metalloid to those atoms.", "Electrons between the atoms, as in an electride, count as an atom's unless the density has a maximum there.", "The values leave out spin–orbit coupling."], "values": {"mean_charges_e": {"Ti": 1.14, "Sn": -1.25, "N": -2.05}, "charges_of_unlike_sites_e": {"Ti1": 1.19, "Ti2": 1.09}, "mean_basin_volumes_Å3": {"Ti": 12.2, "Sn": 27.7, "N": 12.5}}, "structure": {"cell": {"a": 7.284, "b": 10.162, "c": 3.156}, "sites": [["Ti", "4g", 0.1635, 0.0701, 0], ["Ti", "4h", 0.1288, 0.8202, 0.5], ["Sn", "4g", 0.0577, 0.3604, 0], ["N", "2b", 0, 0, 0.5]], "relaxed_in": "r²SCAN", "starting_structure": "a calculated one from the Alexandria database"}, "ground_state": {"method": "r²SCAN", "program": "our DFT code", "energy_above_hull_meV_per_atom": 69, "magnetic_order": "none"}, "run_times": {"this_property": ["Our DFT code, r²SCAN single point with Bader charges (14 atoms, 400 k-points): 23 s on 16 vCPUs (Intel Xeon)."]}}